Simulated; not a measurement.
{"formula": "MnSe", "space_group": "P6_3/mmc", "property": "magnetic ordering temperature, exchange couplings and magnons", "method": {"name": "r²SCAN linear response, with a classical Monte Carlo", "program": "The DFT code and UppASD 6.0.2"}, "notes": ["The spins are turned slightly, with all the electrons free to relax, and the energy is mapped on E = −Σ J e·e over pairs of unit vectors, so a positive J favours parallel spins.", "The magnons are from linear spin-wave theory without anisotropy.", "The Curie–Weiss temperature is much rougher than an ordering temperature, and can have the wrong sign where couplings compete.", "A coupling's neighbours are the number of such pairs that an atom of its first site has, on average.", "With the same couplings, quantum spins S would have mean-field and Curie–Weiss temperatures (S + 1)/S times as large as these classical ones.", "The remaining notes are on the crystal's structure and ground state.", "A real form can lie above another if it is made at high pressure or temperature. DFT can also misrank two forms, as r²SCAN puts rutile above anatase, and hcp Co above bcc.", "The competing phase MnSe in space group F-43m has its ions in tetrahedra, and isn't the usual form, which is rock salt.", "r²SCAN can choose the wrong magnetic order, or give one to a crystal that really has none."], "caution": "The crystal's structure or ground state is in some doubt; see the notes after the results.", "values": {"neel_temperature_K": 435, "mean_field_temperature_K": 562, "curie_weiss_temperature_K": -702, "model_keeps_the_order": true, "magnon_bandwidth_meV": 63, "fastest_magnon_speed_km_per_s": 29, "slowest_magnon_speed_km_per_s": 19, "mean_spins_with_what_they_induce_μB": {"Mn": 4.78}, "chief_couplings": [{"pair": "Mn–Mn", "distance_Å": 3.14, "neighbours": 2, "spins": "opposed", "J_meV": -32.5}, {"pair": "Mn–Mn", "distance_Å": 3.81, "neighbours": 6, "spins": "parallel", "J_meV": -0.9}, {"pair": "Mn–Mn", "distance_Å": 4.94, "neighbours": 12, "spins": "opposed", "J_meV": -7.8}, {"pair": "Mn–Mn", "distance_Å": 7.34, "neighbours": 12, "spins": "parallel", "J_meV": -0.46}, {"pair": "Mn–Mn", "distance_Å": 8.24, "neighbours": 12, "spins": "opposed", "J_meV": -0.4}, {"pair": "Mn–Mn", "distance_Å": 9.11, "neighbours": 6, "spins": "parallel", "J_meV": -0.9}, {"pair": "Mn–Mn", "distance_Å": 9.11, "neighbours": 6, "spins": "parallel", "J_meV": 0.0}]}, "measured": ["Measured on MnSe (α, Fm-3m): Curie-Weiss temperature -361 K (magnetic susceptibility).", "Measured on MnSe (NaCl type, Fm-3m): Néel temperature 150 K (approximate value).", "Measured on MnSe (Fm-3m): Néel temperature 130 K (roughly, in a sample partly turned to the NiAs type, by neutron diffraction).", "Measured on MnSe (Fm-3m): Néel temperature 150 K (approximate)."], "structure": {"cell": {"a": 3.812, "c": 6.272}, "sites": [["Mn", "2a", 0, 0, 0], ["Se", "2c", "1/3", "2/3", 0.25]], "relaxed_in": "r²SCAN", "starting_structure": "a calculated one from the Materials Project"}, "ground_state": {"method": "r²SCAN", "program": "dft", "energy_above_hull_meV_per_atom": 14, "magnetic_order": "antiferromagnetic"}, "notes_on_the_results": {"notes": ["In this calculation it is an insulator.", "All of one atom's couplings add up to: Mn +145 meV. In such a sum each counts as positive where it favours this order. The model fades them out between 7 and 14 Å, and each sum is of the faded ones, though the chief couplings are given whole. In the model, parallel spins lie 163 meV per spin above this order, with the structure held.", "In the model this order is stable against every small turn, so no spiral, canting or other order lies lower.", "The response is on a k-mesh of 320 points, with a smearing of 0.05 eV.", "For Cr, Mn, Fe and Ni, r²SCAN's couplings are usually too strong (judging by Alaei et al., arXiv:2504.15764). Classical spins order too low, which partly hides that in the temperature.", "The remaining notes are on the crystal's structure and ground state.", "The crystal lies 14 meV per atom above another structure of this formula, a measured one (COD 1010117) in space group F-43m.", "Without a U, the gap in r²SCAN of a compound with moments on an open d shell can be several times too narrow."]}, "run_times": {"this_property": ["r²SCAN single point (4 atoms, 245 k-points, spin-polarised, light settings): 6 s on 4 vCPUs (AMD EPYC).", "r²SCAN single point with exchange couplings (4 atoms, 320 k-points, spin-polarised): 96 s on 4 vCPUs (Intel Xeon).", "UppASD, classical Heisenberg Monte Carlo temperature scan with the model's ground state and spin waves (2 spins and 290 couplings per cell, supercells of some thousands of spins): 2.2 min on 2 vCPUs (AMD EPYC).", "Together these used 11 vCPU-minutes."]}}